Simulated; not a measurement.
{"series": "Crystals in I4/mmm with 4+4+4 Be and 1 X in the primitive cell: Hall coefficients", "what_changes": "the element X, and at times its site or the structure's type", "about": "These values are gathered from the members' own records, and the series may have further members that aren't given here. A pair of members is compared in the methods that have both. The methods disagree on it if two put it in opposite orders, each by more than any stated margin, and it's otherwise too close to tell if one is within that margin. Signs are counted likewise. A percentage is null where the mean size is within the margin. Agreement between methods doesn't show that they're right.", "quantities": [{"quantity": "the mean weak-field Hall coefficient at 295 K, for equal mean free paths, in 1e-10 m³/C", "methods_and_checks": ["Plane-wave PAW DFT, on perfect crystals at zero pressure, some of which may really be disordered, or stable only at another pressure or temperature. The main method is r²SCAN. Every method takes the main one's 0 K lattice. The transport is semiclassical, and the scattering isn't calculated: all states are assumed to have equal paths. The mean is a third of the Hall tensor's trace, and is negative for electrons. Our Hall coefficients missed their lab check, which was fixed beforehand for equal paths. In 15 nonmagnetic compounds at room temperature, two of them silicides and none an aluminide, the main method's differed from the measured ones by a median 59%, with one sign wrong, and 5 of 14 elements' signs were wrong too. For equal times the compounds' differed by 57%, with no sign wrong. With the phonons' own scattering they differed by 39%, with no sign wrong, in the 14 that gave a value. Most of the measurements are of films or were read off figures, and three doubtful ones were left out. Other studies of three of our worst misses, which we looked for only afterwards, differ from those used by up to tenfold and lie nearer to ours, so these figures may overstate our errors up to twofold."], "members": [{"member": "TiBe12 (I4/mmm)", "note": "In HSE06 the program warned of a possible lower state, with a gap or unpaired spins, though true metals can get that warning too. None was searched for. In r²SCAN its ρλ differs 2.1-fold between directions, so a polycrystal's Hall coefficient can lie far from this mean.", "r²SCAN": 2.9, "PBEsol": 2.85, "LAK": 2.95, "HSE06": 3.07}, {"member": "CoBe12 (I4/mmm)", "r²SCAN": 1.89, "PBEsol": 1.77, "LAK": 1.78, "HSE06": 1.84}, {"member": "NbBe12 (I4/mmm)", "r²SCAN": 4.29, "PBEsol": 3.25, "LAK": 5.27, "HSE06": 5.79, "r²SCAN with spin–orbit coupling": 4.39}, {"member": "MoBe12 (I4/mmm)", "note": "The mean Hall coefficient's sign depends on the scattering: r²SCAN's for equal paths is the opposite of that for equal times, and so may be wrong. In r²SCAN its bands' parts of the mean Hall coefficient for equal paths nearly cancel, so unequal scattering could change even its sign.", "r²SCAN": -0.499, "PBEsol": 0.063, "LAK": -1.08, "HSE06": -1.84, "r²SCAN with spin–orbit coupling": -0.408}, {"member": "PdBe12 (I4/mmm)", "note": "For a field along at least one axis, the Hall coefficient's sign depends on the scattering. In r²SCAN its bands' parts of the mean Hall coefficient for equal paths nearly cancel, so unequal scattering could change even its sign.", "r²SCAN": 2.67, "PBEsol": 3.26, "LAK": 2.31, "HSE06": 3.84, "r²SCAN with spin–orbit coupling": 2.75}, {"member": "TaBe12 (I4/mmm)", "r²SCAN": 2.02, "PBEsol": 1.31, "LAK": 2.76, "HSE06": 3.1, "r²SCAN with spin–orbit coupling": 1.93}, {"member": "WBe12 (I4/mmm)", "note": "For a field along at least one axis, the Hall coefficient's sign depends on the scattering. In r²SCAN its bands' parts of the mean Hall coefficient for equal paths nearly cancel, so unequal scattering could change even its sign.", "r²SCAN": 0.054, "PBEsol": -0.099, "LAK": 0.178, "HSE06": -1.08, "r²SCAN with spin–orbit coupling": 0.825}], "agreement": {"margin": 0.05, "all methods": {"on_each_member's_sign": {"agree": 5, "disagree": 2}, "on_each_pair's_order": {"agree": 15, "disagree": 4, "too_close_to_tell": 2}}, "PBEsol against r²SCAN": {"on_each_member's_sign": {"agree": 5, "disagree": 2}, "on_each_pair's_order": {"agree": 17, "disagree": 3, "too_close_to_tell": 1}, "mean_difference": -0.132, "mean_absolute_difference_as_percent_of_the_mean_size": 22.5, "mean_absolute_difference_in_changes_between_members_as_percent_of_their_mean_size": 36.2}, "LAK against r²SCAN": {"on_each_member's_sign": {"agree": 7, "disagree": 0}, "on_each_pair's_order": {"agree": 20, "disagree": 1}, "mean_difference": 0.12, "mean_absolute_difference_as_percent_of_the_mean_size": 20.6, "mean_absolute_difference_in_changes_between_members_as_percent_of_their_mean_size": 34.2}, "HSE06 against r²SCAN": {"on_each_member's_sign": {"agree": 6, "disagree": 1}, "on_each_pair's_order": {"agree": 19, "disagree": 1, "too_close_to_tell": 1}, "mean_difference": 0.199, "mean_absolute_difference_as_percent_of_the_mean_size": 45.0, "mean_absolute_difference_in_changes_between_members_as_percent_of_their_mean_size": 68.4}, "r²SCAN with spin–orbit coupling against r²SCAN": {"on_each_member's_sign": {"agree": 5, "disagree": 0}, "on_each_pair's_order": {"agree": 10, "disagree": 0}, "mean_difference": 0.19, "mean_absolute_difference_as_percent_of_the_mean_size": 11.9, "mean_absolute_difference_in_changes_between_members_as_percent_of_their_mean_size": 14.3}}}, {"quantity": "the mean weak-field Hall coefficient at 295 K, for equal relaxation times, in 1e-10 m³/C", "methods_and_checks": ["Plane-wave PAW DFT, on perfect crystals at zero pressure, some of which may really be disordered, or stable only at another pressure or temperature. The main method is r²SCAN. Every method takes the main one's 0 K lattice. The transport is semiclassical, and the scattering isn't calculated: all states are assumed to have equal times. The mean is a third of the Hall tensor's trace, and is negative for electrons. Our Hall coefficients missed their lab check, which was fixed beforehand for equal paths. In 15 nonmagnetic compounds at room temperature, two of them silicides and none an aluminide, the main method's differed from the measured ones by a median 59%, with one sign wrong, and 5 of 14 elements' signs were wrong too. For equal times the compounds' differed by 57%, with no sign wrong. With the phonons' own scattering they differed by 39%, with no sign wrong, in the 14 that gave a value. Most of the measurements are of films or were read off figures, and three doubtful ones were left out. Other studies of three of our worst misses, which we looked for only afterwards, differ from those used by up to tenfold and lie nearer to ours, so these figures may overstate our errors up to twofold."], "members": [{"member": "TiBe12 (I4/mmm)", "note": "In HSE06 the program warned of a possible lower state, with a gap or unpaired spins, though true metals can get that warning too. None was searched for. In r²SCAN its ρλ differs 2.1-fold between directions, so a polycrystal's Hall coefficient can lie far from this mean.", "r²SCAN": 3.37, "PBEsol": 3.35, "LAK": 3.42, "HSE06": 3.35}, {"member": "CoBe12 (I4/mmm)", "r²SCAN": 4.36, "PBEsol": 4.33, "LAK": 4.41, "HSE06": 5.11}, {"member": "NbBe12 (I4/mmm)", "r²SCAN": 6.0, "PBEsol": 5.83, "LAK": 6.11, "HSE06": 6.22, "r²SCAN with spin–orbit coupling": 6.01}, {"member": "MoBe12 (I4/mmm)", "note": "The mean Hall coefficient's sign depends on the scattering: r²SCAN's for equal paths is the opposite of that for equal times, and so may be wrong. In r²SCAN its bands' parts of the mean Hall coefficient for equal paths nearly cancel, so unequal scattering could change even its sign.", "r²SCAN": 7.18, "PBEsol": 8.05, "LAK": 6.06, "HSE06": 6.23, "r²SCAN with spin–orbit coupling": 7.28}, {"member": "PdBe12 (I4/mmm)", "note": "For a field along at least one axis, the Hall coefficient's sign depends on the scattering. In r²SCAN its bands' parts of the mean Hall coefficient for equal paths nearly cancel, so unequal scattering could change even its sign.", "r²SCAN": 5.64, "PBEsol": 5.85, "LAK": 5.73, "HSE06": 6.3, "r²SCAN with spin–orbit coupling": 5.7}, {"member": "TaBe12 (I4/mmm)", "r²SCAN": 4.72, "PBEsol": 4.64, "LAK": 4.76, "HSE06": 4.88, "r²SCAN with spin–orbit coupling": 4.76}, {"member": "WBe12 (I4/mmm)", "note": "For a field along at least one axis, the Hall coefficient's sign depends on the scattering. In r²SCAN its bands' parts of the mean Hall coefficient for equal paths nearly cancel, so unequal scattering could change even its sign.", "r²SCAN": 5.72, "PBEsol": 6.5, "LAK": 5.47, "HSE06": 5.25, "r²SCAN with spin–orbit coupling": 6.65}], "agreement": {"margin": 0.05, "all methods": {"on_each_member's_sign": {"agree": 7, "disagree": 0}, "on_each_pair's_order": {"agree": 15, "disagree": 5, "too_close_to_tell": 1}}, "PBEsol against r²SCAN": {"on_each_member's_sign": {"agree": 7, "disagree": 0}, "on_each_pair's_order": {"agree": 19, "disagree": 1, "too_close_to_tell": 1}, "mean_difference": 0.223, "mean_absolute_difference_as_percent_of_the_mean_size": 5.8, "mean_absolute_difference_in_changes_between_members_as_percent_of_their_mean_size": 32.3}, "LAK against r²SCAN": {"on_each_member's_sign": {"agree": 7, "disagree": 0}, "on_each_pair's_order": {"agree": 19, "disagree": 1, "too_close_to_tell": 1}, "mean_difference": -0.147, "mean_absolute_difference_as_percent_of_the_mean_size": 4.6, "mean_absolute_difference_in_changes_between_members_as_percent_of_their_mean_size": 27.9}, "HSE06 against r²SCAN": {"on_each_member's_sign": {"agree": 7, "disagree": 0}, "on_each_pair's_order": {"agree": 16, "disagree": 4, "too_close_to_tell": 1}, "mean_difference": 0.05, "mean_absolute_difference_as_percent_of_the_mean_size": 8.7, "mean_absolute_difference_in_changes_between_members_as_percent_of_their_mean_size": 48.4}, "r²SCAN with spin–orbit coupling against r²SCAN": {"on_each_member's_sign": {"agree": 5, "disagree": 0}, "on_each_pair's_order": {"agree": 9, "disagree": 1}, "mean_difference": 0.228, "mean_absolute_difference_as_percent_of_the_mean_size": 3.9, "mean_absolute_difference_in_changes_between_members_as_percent_of_their_mean_size": 36.0}}}, {"quantity": "the transverse magnetoresistance at 295 K, in 10 T and for a path of 10 nm, in %", "methods_and_checks": ["Plane-wave PAW DFT, on perfect crystals at zero pressure, some of which may really be disordered, or stable only at another pressure or temperature. The main method is r²SCAN. Every method takes the main one's 0 K lattice. The transport is semiclassical, and the scattering isn't calculated: all states are assumed to have equal paths. It's a mean over three axes at right angles, and has no lab check."], "members": [{"member": "TiBe12 (I4/mmm)", "note": "In HSE06 the program warned of a possible lower state, with a gap or unpaired spins, though true metals can get that warning too. None was searched for.", "r²SCAN": 1.4, "PBEsol": 1.5, "LAK": 1.4, "HSE06": 1.4}, {"member": "CoBe12 (I4/mmm)", "r²SCAN": 0.92, "PBEsol": 0.95, "LAK": 0.88, "HSE06": 0.79}, {"member": "NbBe12 (I4/mmm)", "r²SCAN": 2.5, "PBEsol": 2.5, "LAK": 2.3, "HSE06": 2.2, "r²SCAN with spin–orbit coupling": 2.3}, {"member": "MoBe12 (I4/mmm)", "r²SCAN": 2.9, "PBEsol": 2.8, "LAK": 3.0, "HSE06": 3.1, "r²SCAN with spin–orbit coupling": 2.7}, {"member": "PdBe12 (I4/mmm)", "r²SCAN": 1.5, "PBEsol": 1.4, "LAK": 1.5, "HSE06": 1.3, "r²SCAN with spin–orbit coupling": 1.4}, {"member": "TaBe12 (I4/mmm)", "r²SCAN": 2.5, "PBEsol": 2.5, "LAK": 2.5, "HSE06": 2.5, "r²SCAN with spin–orbit coupling": 2.0}, {"member": "WBe12 (I4/mmm)", "r²SCAN": 3.3, "PBEsol": 3.2, "LAK": 3.4, "HSE06": 3.5, "r²SCAN with spin–orbit coupling": 2.5}], "agreement": {"margin": 0.01, "all methods": {"on_each_member's_sign": {"agree": 7, "disagree": 0}, "on_each_pair's_order": {"agree": 18, "disagree": 3}}, "PBEsol against r²SCAN": {"on_each_member's_sign": {"agree": 7, "disagree": 0}, "on_each_pair's_order": {"agree": 19, "disagree": 1, "too_close_to_tell": 1}, "mean_difference": -0.0243, "mean_absolute_difference_as_percent_of_the_mean_size": 2.9, "mean_absolute_difference_in_changes_between_members_as_percent_of_their_mean_size": 8.6}, "LAK against r²SCAN": {"on_each_member's_sign": {"agree": 7, "disagree": 0}, "on_each_pair's_order": {"agree": 20, "disagree": 0, "too_close_to_tell": 1}, "mean_difference": -0.00571, "mean_absolute_difference_as_percent_of_the_mean_size": 2.9, "mean_absolute_difference_in_changes_between_members_as_percent_of_their_mean_size": 10.6}, "HSE06 against r²SCAN": {"on_each_member's_sign": {"agree": 7, "disagree": 0}, "on_each_pair's_order": {"agree": 19, "disagree": 1, "too_close_to_tell": 1}, "mean_difference": -0.0329, "mean_absolute_difference_as_percent_of_the_mean_size": 6.9, "mean_absolute_difference_in_changes_between_members_as_percent_of_their_mean_size": 21.8}, "r²SCAN with spin–orbit coupling against r²SCAN": {"on_each_member's_sign": {"agree": 5, "disagree": 0}, "on_each_pair's_order": {"agree": 8, "disagree": 1, "too_close_to_tell": 1}, "mean_difference": -0.36, "mean_absolute_difference_as_percent_of_the_mean_size": 14.2, "mean_absolute_difference_in_changes_between_members_as_percent_of_their_mean_size": 42.5}}}]}